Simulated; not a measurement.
{"formula": "Cs2NaSbCl6", "space_group": "Fm-3m", "property": "effective masses", "method": {"name": "r²SCAN+rVV10 without spin–orbit coupling or phonons, as the bare bands' conductivity masses, averaged over each edge's carriers at 300 K", "program": "The DFT code and BoltzTraP2 26.3.1", "known_error": "In our tests against HSE06 with spin–orbit coupling, r²SCAN's mean masses were 8% off for the electrons of 12 semiconductors and 13% off for the holes of nine, which were mostly too light."}, "notes": ["The distance to the next band is the least at one k-point, among the states within 0.1 eV of the edge.", "Spin–orbit coupling on its heavy atoms can change the masses markedly.", "The remaining notes are on the crystal's structure and ground state.", "The gap of a halide in r²SCAN+rVV10 is typically 25 to 35% too narrow, by our tests."], "structure": {"cell": {"a": 10.676}, "sites": [["Cs", "8c", 0.25, 0.25, 0.25], ["Na", "4a", 0, 0, 0], ["Sb", "4b", 0.5, 0.5, 0.5], ["Cl", "24e", 0.2529, 0, 0]], "relaxed_in": "r²SCAN+rVV10", "starting_structure": "a calculated one from the Materials Project"}, "values": {"electron_mass_mₑ": 0.63, "electron_density_of_states_mass_mₑ": 1.6, "effective_density_of_conduction_states_at_300_K_per_cm3": 5.2e+19, "conduction_bottom_at": "L", "distance_to_the_next_conduction_band_eV": 0.71, "hole_mass_mₑ": 2.5, "hole_density_of_states_mass_mₑ": 8.4, "effective_density_of_valence_states_at_300_K_per_cm3": 6.1e+20, "valence_top_at": "W", "distance_to_the_next_valence_band_eV": 1.23}, "ground_state": {"method": "r²SCAN+rVV10", "program": "dft", "energy_above_hull_meV_per_atom": 0, "magnetic_order": "none"}, "run_times": {"this_property": ["r²SCAN+rVV10 single point with band energies (10 atoms, 3×3×3 k-mesh, bands at 16 k-points): 14 s on 4 vCPUs (Intel Xeon).", "r²SCAN+rVV10 single point with band energies, 4 runs (10 atoms, 3×3×3 k-mesh): from 5 s (bands at 96 k-points) to 19 s (bands at 320 k-points) on 16 vCPUs, summing to 44 s.", "BoltzTraP2, band interpolation and Boltzmann transport (10 atoms, 4 bands, 313 irreducible k-points): 2 s on 4 vCPUs (AMD EPYC).", "Together these used 13 vCPU-minutes."]}}